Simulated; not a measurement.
{"material": "Pa-3 CuS₂(100) on Fm-3m NdSb(100)", "family": "joints between two conductors", "design": {"substrate": "NdSb", "film": "CuS2", "fit": 1}, "method": "One abrupt interface between two stoichiometric slabs in vacuum, at 0 K, with the film strained to the substrate. Indices are on the axes of each space group's standard setting. Each crystal was relaxed beforehand in r²SCAN+rVV10 in VASP. The learned potential PET-MAD ranked its faces and endings, and with D3 chose the arrangement, and but for magnetic metals and some other magnets set the film's thinning and inner displacements and each slab's far face, which DFT holds as they are. r²SCAN+rVV10 in our DFT code (PAW, 480 eV, dipole correction) relaxed up to 6 Å on each side of the interface, and the same atoms of each slab alone, for up to three pairs of endings. The values are those of the pair with the highest work of separation less the cost of its two cuts, which is the potential's less what the bare slabs gain in DFT.", "check_against_measurements": {"summary": "The works were compared with published values for 30 pairs. The 6 pairs of solid elements, whose values rest on estimated surface energies, were 0.27 J/m² off (root mean square), but the 24 of a metal on a carbide, nitride or boride, mostly measured as liquid drops and then raised by 28% (the median by which the solid metals' calculated surface energies exceed their liquids' measured surface tensions), were 1.3 J/m² too high on average, and their differences hardly beat predicting none (1.15 against 1.26 J/m²). The work functions of 41 faces, nearly all of elements, were 0.31 eV off, and 0.11 eV too low on average. Works between other compounds, and the distance, are unchecked. About a fifth of the library was added after this comparison: most of its magnets, ordered alloys and semimetals, every crystal of over 24 atoms, and those with Pr, Nd or a noble gas.", "properties": {"work of separation": {"bar": "missed, with an error in a change of 1.18 J/m², against a bar of 0.45 and 1.44 for predicting no change", "least_change_taken_as_resolved": "1.45 J/m²"}, "contact potential": {"bar": "missed, with an error in a change of 0.41 eV, against a bar of 0.30 and 0.82 for predicting no change", "least_change_taken_as_resolved": "0.45 eV"}}}, "warnings": ["The 4f electrons of Nd are held in the core, as for a trivalent atom, by pslibrary's PAW files with an added f projector that was set by agreement with VASP.", "Nothing tests how far the two crystals would react in time, or whether this interface could be grown. Other faces, endings or oxygen contents can give very different values."], "caution": "Some of these results are doubtful; see the notes after them.", "substrate": {"formula": "NdSb", "space_group": "Fm-3m", "lattice_lengths_A": [6.386, 6.386, 6.386], "face": "(100)", "cells_in_the_ending": 1, "outer_planes_before_relaxing": "NdSb, NdSb at 3.2 Å", "on_the_relaxed_bare_face": "each element's outermost atom lies at a depth of 0.0 Å for Sb and 0.2 Å for Nd", "bare_work_function_eV": 3.97}, "film": {"formula": "CuS2", "space_group": "Pa-3", "lattice_lengths_A": [5.761, 5.761, 5.761], "face": "(100)", "cells_in_the_ending": 1, "outer_planes_before_relaxing": "S₂, Cu₂ at 0.6 Å, S₂ at 1.2 Å, S₂ at 2.9 Å", "on_the_relaxed_bare_face": "each element's outermost atom lies at a depth of 0.0 Å for S and 0.8 Å for Cu", "note": "The lattice lengths are the unstrained crystal's, and the bare levels the strained film's.", "bare_work_function_eV": 5.28}, "fit": "5 cells of CuS₂(100) on 8 of NdSb(100), with [02-1] along [001], in 163.1 Å² and 184 atoms; the film is strained by −0.8% and −0.8% in the plane and +1.6% along its normal", "values": {"work_of_separation_J_per_m2": 0.8, "shortest_distance_across_A": 2.49, "contact_potential_eV": 1.31}, "standard_errors": {}, "definitions": {"work_of_separation_J_per_m2": "The energy to part the interface into two relaxed slabs, with the film still strained.", "shortest_distance_across_A": "The shortest distance between an atom of the substrate and one of the film.", "contact_potential_eV": "The film's work function less the substrate's, on the bare faces that join."}, "search": ["the learned potential PET-MAD, with D3's dispersion, relaxed 32 placings, and has a work of separation of 1.12 J/m² for this one", "NdSb ends, before relaxing and in one cell of its face, in NdSb, NdSb at 3.2 Å", "CuS₂ ends, before relaxing and in one cell of its face, in S₂, Cu₂ at 0.6 Å, S₂ at 1.2 Å, S₂ at 2.9 Å", "the potential has no spin, and was given La in place of Nd"], "other_endings": [], "bonding": "shortest distance across 2.49 Å (S–Sb, the film's atom first); contacts within 1.17 times their covalent radii and 0.7 Å of both atoms' shortest: S–Sb 1.2 per nm² at 2.49 Å, S–Nd 11.0 per nm² at 2.82–3.31 Å, Cu–Nd 1.2 per nm² at 3.37–3.61 Å", "structure": {"cell_A": [[9.032, 9.032, 0.0], [-9.032, 9.032, 0.0], [0.0, 0.0, 35.84]], "symbols": "Nd Sb Nd Sb Nd Sb Nd Sb Nd Sb Nd Sb Nd Sb Nd Sb Nd Sb Nd Sb Nd Sb Nd Sb Nd Sb Nd Sb Nd Sb Nd Sb Nd Sb Nd Sb Nd Sb Nd Sb Nd Sb Nd Sb Nd Sb Nd Sb Nd Sb Nd Sb Nd Sb Nd Sb Nd Sb Nd Sb Nd Sb Nd Sb S S Cu Cu S S S S Cu Cu S S S S Cu Cu S S S S Cu Cu S S S S Cu Cu S S S S Cu Cu S S S S Cu Cu S S S S Cu Cu S S S S Cu Cu S S S S Cu Cu S S S S Cu Cu S S S S Cu Cu S S S S Cu Cu S S S S Cu Cu S S S S Cu Cu S S S S Cu Cu S S S S Cu Cu S S S S Cu Cu S S S S Cu Cu S S S S Cu Cu S S", "substrate_atoms": 64, "positions_from_the_learned_potential_A": [[-2.26, 6.79, 6.73], [-4.52, 4.53, 6.58], [-4.52, 4.53, 9.89], [-2.26, 6.79, 9.91], [-2.27, 6.78, 13.11], [-4.5, 4.52, 13.16], [4.46, 13.49, 17.0], [-2.16, 6.61, 16.29], [-2.26, 11.31, 6.73], [-4.52, 9.05, 6.58], [-4.52, 9.04, 9.89], [-2.26, 11.3, 9.91], [-2.24, 11.3, 13.19], [-4.51, 9.04, 13.14], [-4.45, 9.02, 16.58], [-2.23, 11.29, 16.37], [2.26, 2.28, 6.73], [-0.0, 0.02, 6.58], [-0.0, 0.01, 9.89], [2.25, 2.27, 9.91], [2.25, 2.27, 13.18], [-0.01, 18.05, 13.16], [-8.93, 9.08, 16.7], [-6.69, 11.28, 16.31], [2.26, 6.79, 6.73], [-0.0, 4.53, 6.58], [-0.0, 4.53, 9.89], [2.25, 6.79, 9.91], [2.26, 6.78, 13.19], [-0.02, 4.54, 13.19], [0.1, 4.37, 16.99], [2.3, 6.78, 16.32], [2.26, 11.31, 6.73], [-0.0, 9.05, 6.58], [-0.0, 9.04, 9.89], [2.25, 11.3, 9.91], [2.28, 11.29, 13.17], [0.0, 9.03, 13.14], [0.07, 9.07, 16.67], [2.27, 11.25, 16.32], [-6.77, 6.79, 6.73], [-0.0, 13.56, 6.58], [-0.0, 13.56, 9.89], [-6.78, 6.79, 9.91], [-6.76, 6.77, 13.18], [0.0, 13.56, 13.16], [0.13, 13.5, 16.7], [-6.72, 6.8, 16.31], [6.77, 6.79, 6.73], [4.51, 4.53, 6.58], [4.52, 4.53, 9.89], [6.77, 6.79, 9.91], [6.76, 6.77, 13.12], [4.52, 4.52, 13.14], [-4.5, 13.54, 16.6], [-2.18, 15.84, 16.32], [-2.26, 2.28, 6.73], [4.51, 9.05, 6.58], [4.52, 9.04, 9.89], [-2.26, 2.27, 9.91], [-2.25, 2.26, 13.18], [4.53, 9.03, 13.16], [4.52, 9.11, 16.88], [6.74, 11.28, 16.31], [-5.32, 6.99, 29.26], [0.48, 15.36, 29.26], [-4.83, 10.58, 28.47], [-8.5, 8.58, 28.47], [-6.13, 8.52, 28.19], [-2.89, 9.19, 28.18], [-3.87, 6.5, 26.27], [1.93, 14.87, 26.27], [1.4, 2.35, 25.76], [-5.81, 7.81, 25.76], [-7.78, 9.06, 25.14], [-4.53, 9.75, 25.14], [-5.45, 6.98, 23.34], [0.31, 15.41, 23.37], [-4.96, 10.47, 22.81], [-8.52, 8.72, 22.96], [-6.25, 8.49, 22.25], [-2.98, 9.16, 22.22], [-4.28, 6.27, 19.38], [1.87, 14.86, 20.36], [1.33, 2.23, 20.11], [-5.97, 7.77, 20.04], [-7.75, 9.1, 19.26], [-4.58, 9.61, 19.43], [0.1, 5.18, 29.26], [-3.14, 4.52, 29.26], [0.59, 8.77, 28.47], [-3.08, 6.77, 28.47], [-0.71, 6.72, 28.19], [2.53, 7.39, 28.18], [1.55, 4.7, 26.27], [-1.68, 4.03, 26.27], [-2.21, 9.57, 25.76], [-0.39, 6.0, 25.76], [-2.36, 7.25, 25.14], [0.89, 7.95, 25.14], [-0.02, 5.21, 23.25], [-3.23, 4.56, 23.3], [0.49, 8.63, 22.93], [-3.09, 6.9, 22.94], [-0.81, 6.75, 22.13], [2.42, 7.43, 22.15], [1.47, 4.5, 19.62], [-1.63, 4.34, 19.44], [-2.38, 9.77, 20.08], [-0.14, 6.01, 20.11], [-2.69, 7.4, 18.59], [0.81, 7.84, 19.13], [1.9, 10.6, 29.26], [-1.33, 9.94, 29.26], [2.4, 14.19, 28.47], [-1.28, 12.19, 28.47], [1.1, 12.13, 28.19], [4.34, 12.81, 28.18], [3.36, 10.12, 26.27], [0.13, 9.45, 26.27], [-0.41, 14.99, 25.76], [1.41, 11.42, 25.76], [-0.55, 12.67, 25.14], [2.69, 13.37, 25.14], [1.75, 10.65, 23.33], [-1.44, 9.93, 23.32], [2.28, 14.1, 22.7], [-1.39, 12.32, 22.76], [0.95, 12.15, 22.21], [4.28, 12.86, 22.14], [3.22, 10.34, 20.31], [-0.17, 9.65, 19.54], [-0.38, 15.07, 20.18], [1.21, 11.52, 19.95], [-0.66, 12.92, 19.41], [2.21, 13.37, 18.88], [7.32, 8.79, 29.26], [4.09, 8.14, 29.26], [-1.21, 3.35, 28.47], [4.14, 10.38, 28.47], [6.52, 10.33, 28.19], [0.73, 1.97, 28.18], [-0.25, 17.34, 26.27], [5.54, 7.64, 26.27], [-4.02, 4.15, 25.76], [6.83, 9.62, 25.76], [4.87, 10.86, 25.14], [-0.92, 2.53, 25.14], [7.2, 8.84, 23.21], [3.97, 8.19, 23.26], [-1.33, 3.23, 22.93], [4.09, 10.52, 22.68], [6.43, 10.38, 22.1], [0.59, 1.97, 22.28], [-0.57, 17.24, 19.43], [5.18, 7.94, 19.47], [-3.77, 4.15, 20.13], [6.7, 9.77, 19.89], [4.78, 11.11, 19.11], [-0.78, 2.46, 19.13], [-3.52, 12.41, 29.26], [2.28, 2.72, 29.26], [6.01, 6.96, 28.47], [2.33, 4.96, 28.47], [4.71, 4.91, 28.19], [-1.08, 14.61, 28.18], [-2.06, 11.92, 26.27], [-5.29, 11.26, 26.27], [3.21, 7.77, 25.76], [-4.01, 13.23, 25.76], [3.06, 5.44, 25.14], [-2.73, 15.17, 25.14], [-3.68, 12.48, 23.42], [2.12, 2.75, 23.39], [5.88, 6.89, 22.94], [2.3, 5.14, 22.94], [4.58, 4.97, 22.29], [-1.25, 14.72, 22.25], [-2.25, 12.07, 20.41], [-5.42, 11.14, 20.51], [2.95, 8.09, 20.0], [-4.24, 13.08, 20.21], [3.3, 5.29, 19.13], [6.08, 6.23, 18.62]], "relaxed_positions_A": [[-2.26, 6.79, 6.73], [-4.52, 4.53, 6.58], [-4.52, 4.53, 9.89], [-2.26, 6.79, 9.91], [-2.28, 6.81, 13.01], [-4.51, 4.53, 13.15], [4.42, 13.53, 16.72], [-2.1, 6.58, 16.15], [-2.26, 11.31, 6.73], [-4.52, 9.05, 6.58], [-4.52, 9.04, 9.89], [-2.26, 11.3, 9.91], [-2.24, 11.3, 13.14], [-4.52, 9.05, 13.09], [-4.41, 9.02, 16.36], [-2.23, 11.3, 16.3], [2.26, 2.28, 6.73], [-0.0, 0.02, 6.58], [-0.0, 0.01, 9.89], [2.25, 2.27, 9.91], [2.22, 2.27, 13.13], [-0.03, 18.05, 13.12], [-8.93, 9.11, 16.51], [-6.63, 11.28, 16.24], [2.26, 6.79, 6.73], [-0.0, 4.53, 6.58], [-0.0, 4.53, 9.89], [2.25, 6.79, 9.91], [2.24, 6.78, 13.07], [-0.04, 4.55, 13.18], [0.08, 4.32, 16.8], [2.32, 6.79, 16.17], [2.26, 11.31, 6.73], [-0.0, 9.05, 6.58], [-0.0, 9.04, 9.89], [2.25, 11.3, 9.91], [2.26, 11.31, 13.1], [0.0, 9.04, 13.11], [0.07, 9.04, 16.5], [2.26, 11.25, 16.23], [-6.77, 6.79, 6.73], [-0.0, 13.56, 6.58], [-0.0, 13.56, 9.89], [-6.78, 6.79, 9.91], [-6.78, 6.77, 13.1], [-0.01, 13.57, 13.13], [0.13, 13.5, 16.48], [-6.74, 6.85, 16.2], [6.77, 6.79, 6.73], [4.51, 4.53, 6.58], [4.52, 4.53, 9.89], [6.77, 6.79, 9.91], [6.74, 6.78, 13.02], [4.51, 4.52, 13.08], [-4.49, 13.58, 16.35], [-2.12, 15.86, 16.17], [-2.26, 2.28, 6.73], [4.51, 9.05, 6.58], [4.52, 9.04, 9.89], [-2.26, 2.27, 9.91], [-2.27, 2.27, 13.08], [4.51, 9.04, 13.14], [4.54, 9.14, 16.64], [6.73, 11.31, 16.16], [-5.34, 6.99, 29.12], [0.46, 15.36, 29.12], [-4.84, 10.58, 28.33], [-8.52, 8.58, 28.33], [-6.14, 8.53, 28.05], [-2.9, 9.2, 28.04], [-3.88, 6.51, 26.13], [1.92, 14.87, 26.13], [1.38, 2.35, 25.62], [-5.83, 7.82, 25.62], [-7.79, 9.06, 25.0], [-4.55, 9.76, 25.0], [-5.47, 6.98, 23.21], [0.29, 15.42, 23.22], [-4.97, 10.46, 22.69], [-8.52, 8.72, 22.8], [-6.26, 8.47, 22.07], [-2.98, 9.15, 22.09], [-4.26, 6.23, 19.14], [1.89, 14.86, 20.19], [1.38, 2.25, 19.91], [-5.9, 7.72, 19.85], [-7.74, 9.11, 19.07], [-4.58, 9.58, 19.28], [0.08, 5.18, 29.12], [-3.15, 4.53, 29.12], [0.58, 8.77, 28.33], [-3.1, 6.77, 28.33], [-0.72, 6.72, 28.05], [2.52, 7.39, 28.04], [1.54, 4.7, 26.13], [-1.7, 4.03, 26.13], [-2.23, 9.58, 25.62], [-0.41, 6.01, 25.62], [-2.37, 7.25, 25.0], [0.87, 7.95, 25.0], [-0.02, 5.22, 23.08], [-3.23, 4.56, 23.17], [0.51, 8.63, 22.79], [-3.1, 6.9, 22.8], [-0.81, 6.78, 21.97], [2.42, 7.44, 21.99], [1.52, 4.5, 19.35], [-1.55, 4.34, 19.35], [-2.36, 9.75, 19.92], [-0.05, 6.01, 19.99], [-2.69, 7.45, 18.41], [0.84, 7.84, 18.96], [1.89, 10.6, 29.12], [-1.35, 9.95, 29.12], [2.38, 14.19, 28.33], [-1.29, 12.19, 28.33], [1.08, 12.14, 28.05], [4.32, 12.81, 28.04], [3.34, 10.12, 26.13], [0.11, 9.45, 26.13], [-0.42, 15.0, 25.62], [1.4, 11.43, 25.62], [-0.57, 12.67, 25.0], [2.68, 13.37, 25.0], [1.75, 10.66, 23.21], [-1.46, 9.92, 23.22], [2.29, 14.09, 22.57], [-1.37, 12.31, 22.66], [0.96, 12.16, 22.09], [4.31, 12.86, 21.97], [3.23, 10.39, 20.18], [-0.15, 9.66, 19.4], [-0.38, 15.09, 20.01], [1.24, 11.54, 19.79], [-0.64, 12.9, 19.27], [2.17, 13.36, 18.63], [7.31, 8.8, 29.12], [4.07, 8.14, 29.12], [-1.23, 3.35, 28.33], [4.13, 10.39, 28.33], [6.5, 10.33, 28.05], [0.71, 1.97, 28.04], [-0.27, 17.35, 26.13], [5.53, 7.65, 26.13], [-4.04, 4.16, 25.62], [6.82, 9.62, 25.62], [4.85, 10.87, 25.0], [-0.94, 2.53, 25.0], [7.2, 8.85, 23.05], [3.96, 8.19, 23.14], [-1.32, 3.22, 22.78], [4.1, 10.53, 22.56], [6.44, 10.38, 21.92], [0.59, 1.98, 22.14], [-0.57, 17.25, 19.24], [5.17, 7.95, 19.24], [-3.72, 4.14, 19.95], [6.67, 9.78, 19.63], [4.8, 11.1, 18.93], [-0.73, 2.46, 19.03], [-3.53, 12.41, 29.12], [2.27, 2.72, 29.12], [6.0, 6.97, 28.33], [2.32, 4.97, 28.33], [4.7, 4.91, 28.05], [-1.1, 14.62, 28.04], [-2.08, 11.93, 26.13], [-5.31, 11.26, 26.13], [3.19, 7.77, 25.62], [-4.02, 13.23, 25.62], [3.05, 5.45, 25.0], [-2.74, 15.18, 25.0], [-3.69, 12.5, 23.3], [2.1, 2.75, 23.26], [5.88, 6.89, 22.79], [2.31, 5.15, 22.79], [4.58, 4.98, 22.14], [-1.25, 14.73, 22.09], [-2.21, 12.05, 20.31], [-5.42, 11.11, 20.37], [2.98, 8.13, 19.82], [-4.2, 13.04, 20.08], [3.39, 5.22, 18.92], [6.12, 6.21, 18.45]], "largest_force_eV_per_A": 0.041}, "notes_on_the_results": {"warnings": ["NdSb has few states at its Fermi level, which its faces, strain or doping can therefore move, and it's calculated without spin–orbit coupling.", "The joined cell has rearranged, moving an atom of S in CuS₂ by 1.3 Å, and another search could end elsewhere."]}, "run_times": ["structure search with the learned potential PET-MAD and D3 (184 atoms): 306 s on 16 vCPUs (AMD EPYC).", "r²SCAN+rVV10 relaxation of a slab in our DFT code, 3 runs (64 to 184 atoms): 111 to 975 s each on 16 vCPUs (AMD EPYC).", "r²SCAN+rVV10 single point of a slab in our DFT code (184 atoms): 602 s on 60 vCPUs (Intel Xeon).", "r²SCAN+rVV10 single point of a slab in our DFT code, 2 runs (64 to 120 atoms): 54 to 108 s each on 16 vCPUs (AMD EPYC)."]}